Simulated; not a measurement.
{"formula": "NaGdSe2", "space_group": "R-3m", "property": "surface energy and band edges", "of": {"face": "(0 0 0 1)", "termination": "half a plane of Na, with Se at 1.82 Å beneath it as cut"}, "method": {"name": "r²SCAN+rVV10 on a slab, with HSE06 for the band edges that are marked so", "program": "dft", "known_error": "Magnets with a gap are untested, and on ten faces of other crystals ionisation energies were on average 0.8 eV too low in r²SCAN and 0.4 eV off in HSE06, and up to 1.7 and 1.1 too low."}, "notes": ["The slab was started in the crystal's magnetic order, and no other was tried at the face.", "The moments are sizes, for each element's outermost atoms, however deep those lie. Each is within a sphere whose radius is about 0.4 of its atom's shortest bond, so a change in that bond at the face changes the value by that alone.", "The cut leaves half of one plane on each side, and a face that ends in a whole plane can have very different values.", "The cut breaks 20.1 Na–Se (3.01 Å) bonds per nm², for the two new faces together.", "The slab's atoms weren't shaken in DFT, so any distortion that orders the orbitals at the face may have been missed. In our tests with a U on six faces whose ions have a choice of orbitals, shaking lowered two surface energies, by 12 and 23%.", "The slab is bare and stoichiometric. A learned potential (PET-OMat, with Tb for Gd) chose its cut and starting positions, from which r²SCAN+rVV10 relaxed it, with its middle held. A reconstruction may have been missed.", "The remaining notes are on the crystal's structure and ground state.", "The gap in r²SCAN+rVV10 is typically 20 to 30% too narrow, by our tests.", "r²SCAN+rVV10 can choose the wrong magnetic order, or give one to a crystal that really has none."], "structure": {"cell": {"a": 4.155, "c": 20.582}, "sites": [["Na", "3a", 0, 0, 0], ["Gd", "3b", 0, 0, 0.5], ["Se", "6c", 0, 0, 0.2451]], "relaxed_in": "r²SCAN+rVV10", "starting_structure": "a calculated one from the Materials Project", "slab": {"atoms": 24, "thickness_A": 20.6, "surface_cell": {"a": 4.15, "b": 7.2, "gamma": 90.0}}}, "values": {"surface_energy_J_per_m2": 0.59, "ionisation_energy_eV": 3.5, "electron_affinity_eV": 1.28, "ionisation_energy_hse06_eV": 3.76, "electron_affinity_hse06_eV": 1.12, "gap_at_face_eV": 2.22, "tensile_surface_stress_averaged_over_directions_N_per_m": -0.4, "outer_atoms_move_out_from_slab_middle_A": {"Na": -0.43}, "moment_within_spheres_of_topmost_atoms_μB": {"Gd": 6.99}, "their_moment_within_spheres_in_the_crystal_μB": {"Gd": 6.99}}, "ground_state": {"method": "r²SCAN+rVV10", "program": "dft", "energy_above_hull_meV_per_atom": 0, "magnetic_order": "antiferromagnetic"}, "run_times": {"this_property": ["The learned potential PET-OMat, first guess at the structure, which DFT may not use (8 atoms): 12 s on 4 vCPUs (AMD EPYC).", "The learned potential PET-OMat, screening and relaxations of candidate slabs, 3 runs (at most 96 atoms): from 29 s (1 face) to 2.5 min (13 faces) on 16 vCPUs, summing to 3.7 min.", "r²SCAN+rVV10 relaxation in a fixed cell, 6 runs (spin-polarised, cell with vacuum): from 27 s (16 atoms, 12 k-points, 5 steps) to 83 s (40 atoms, 6 k-points, 5 steps) on 16 vCPUs (AMD EPYC), summing to 4.4 min.", "r²SCAN+rVV10 single point, 8 runs (spin-polarised, cell with vacuum): from 12 s (24 atoms, 6 k-points) to 59 s (40 atoms, 9 k-points) on 16 vCPUs (AMD EPYC), summing to 4.0 min.", "r²SCAN+rVV10 single point, 4 runs (spin-polarised): from 16 s (8 atoms, 60 k-points) to 47 s (16 atoms, 6 k-points, cell with vacuum) on 4 vCPUs (AMD EPYC), summing to 1.7 min.", "r²SCAN+rVV10 single point with band energies, 3 runs (spin-polarised, cell with vacuum): from 69 s (24 atoms, 15 k-points, bands at 26 k-points) to 2.5 min (40 atoms, 9 k-points, bands at 20 k-points) on 16 vCPUs (AMD EPYC), summing to 5.2 min.", "r²SCAN+rVV10 single point with band energies (8 atoms, 45 k-points, bands at 1 k-point, spin-polarised): 13 s on 4 vCPUs (AMD EPYC).", "HSE06 single point with band energies (8 atoms, 45 k-points, bands at 3 k-points, spin-polarised): 35 s on 16 vCPUs (AMD EPYC).", "PBEsol+U single point (8 atoms, 12 k-points, spin-polarised): 6 s on 4 vCPUs (AMD EPYC).", "HSE06 single point (8 atoms, 45 k-points, spin-polarised): 70 s on 16 vCPUs (AMD EPYC).", "HSE06 single point, 3 runs (spin-polarised, cell with vacuum): from 70 s (16 atoms, 6 k-points) to 1.9 min (24 atoms, 6 k-points) on 16 vCPUs (AMD EPYC), summing to 4.5 min.", "Together these used 6.4 vCPU-hours.", "These runs were for 3 cuts of its faces together."]}}